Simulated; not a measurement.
{"formula": "WMoTeSeS2", "space_group": "P3m1", "property": "electric field gradients and quadrupole couplings", "method": {"name": "r²SCAN+rVV10", "program": "dft", "known_error": "In our tests on 74 crystals, 83 quadrupole couplings of various elements lay typically 10% from the measured ones, and within 25% four times in five, though small ones can be far off."}, "notes": ["The gradients are for atoms at rest. Vzz is the tensor's principal value of largest size. A coupling is the size of eQVzz/h, for the isotope's tabulated quadrupole moment Q (Stone, IAEA, INDC(NDS)-0833, 2021). A site's number counts its element's sites in the structure's order.", "Spin–orbit coupling is left out, which can move the gradients at and beside W and Te. In our tests it moved some heavy elements' by next to nothing, and Bi's in Bi₂Se₃ by over half.", "We haven't compared a gradient at W1 and W2 with measurement, so the known error doesn't cover it."], "caution": "The crystal's structure or ground state is in some doubt; see the notes after the results.", "structure": {"cell": {"a": 3.288, "c": 26.155}, "sites": [["W", "1a", 0, 0, 0], ["W", "1b", "1/3", "2/3", 0.2579], ["Mo", "1a", 0, 0, 0.5145], ["Mo", "1b", "1/3", "2/3", 0.7569], ["Te", "1a", 0, 0, 0.1851], ["Te", "1a", 0, 0, 0.3308], ["Se", "1a", 0, 0, 0.6933], ["Se", "1a", 0, 0, 0.8204], ["S", "1b", "1/3", "2/3", 0.0583], ["S", "1b", "1/3", "2/3", 0.4564], ["S", "1b", "1/3", "2/3", 0.5726], ["S", "1b", "1/3", "2/3", 0.9417]], "relaxed_in": "r²SCAN+rVV10", "starting_structure": "a calculated one from the Alexandria database"}, "values": {"sites": {"W1": {"Vzz_1e21_V_per_m2": -19.7, "asymmetry": 0.0}, "W2": {"Vzz_1e21_V_per_m2": -6.65, "asymmetry": 0.0}, "Mo1": {"Vzz_1e21_V_per_m2": -9.15, "asymmetry": 0.0, "isotope": "95Mo", "quadrupole_coupling_size_MHz": 4.87, "highest_NQR_line_MHz": 1.46}, "Mo2": {"Vzz_1e21_V_per_m2": -6.89, "asymmetry": 0.0, "isotope": "95Mo", "quadrupole_coupling_size_MHz": 3.66, "highest_NQR_line_MHz": 1.1}, "Te1": {"Vzz_1e21_V_per_m2": -14.0, "asymmetry": 0.0}, "Te2": {"Vzz_1e21_V_per_m2": -14.0, "asymmetry": 0.0}, "Se1": {"Vzz_1e21_V_per_m2": -10.5, "asymmetry": 0.0}, "Se2": {"Vzz_1e21_V_per_m2": -10.5, "asymmetry": 0.0}, "S1": {"Vzz_1e21_V_per_m2": -5.58, "asymmetry": 0.0, "Vzz_axis": "along c", "isotope": "33S", "quadrupole_coupling_size_MHz": 9.37, "highest_NQR_line_MHz": 4.69}, "S2": {"Vzz_1e21_V_per_m2": -5.81, "asymmetry": 0.0, "Vzz_axis": "along c", "isotope": "33S", "quadrupole_coupling_size_MHz": 9.75, "highest_NQR_line_MHz": 4.88}, "S3": {"Vzz_1e21_V_per_m2": -6.02, "asymmetry": 0.0, "Vzz_axis": "along c", "isotope": "33S", "quadrupole_coupling_size_MHz": 10.1, "highest_NQR_line_MHz": 5.05}, "S4": {"Vzz_1e21_V_per_m2": -5.75, "asymmetry": 0.0, "Vzz_axis": "along c", "isotope": "33S", "quadrupole_coupling_size_MHz": 9.66, "highest_NQR_line_MHz": 4.83}}}, "ground_state": {"method": "r²SCAN+rVV10", "program": "dft", "energy_above_hull_meV_per_atom": 94, "magnetic_order": "none"}, "notes_on_the_results": {"notes": ["By Löwdin's projections, S2's p orbital along the axis of Vzz holds 1.56 electrons, and the two across it 1.40 each on average; S3's p orbital along the axis of Vzz holds 1.55 electrons, and the two across it 1.39 each on average; S4's p orbital along the axis of Vzz holds 1.56 electrons, and the two across it 1.41 each on average. These counts move charge from anions to cations, so they compare only between sites with like neighbours, and to about 0.03 electron. In our tests an imbalance of under 0.2 electron followed the gradient poorly.", "At W1, W2, Mo1, Mo2, Te1, Te2, Se1 and Se2, a coarser mesh of k-points may change the gradient by up to a quarter, or by 0.04 × 10²¹ V/m² where it is small.", "The remaining notes are on the crystal's structure and ground state.", "The crystal's relaxation moved far from the starting structure.", "Another structure of this formula, one from the Materials Project in space group P3m1 too but with its atoms arranged differently, lies 35 meV per atom below the crystal.", "The ground state's bands, in r²SCAN+rVV10, touch or overlap only slightly, and that functional can close a real gap.", "Spin–orbit coupling takes the ground state's density of states at the Fermi level from 0.06 to 0.08 per eV per atom."]}, "run_times": {"this_property": ["r²SCAN+rVV10 single point with electric field gradients, 2 runs (12 atoms): 16 s (450 k-points) and 28 s (900 k-points) on 16 vCPUs (AMD EPYC).", "r²SCAN+rVV10 single point (12 atoms, 450 k-points): 17 s on 16 vCPUs (AMD EPYC).", "Together these used 16 vCPU-minutes."]}}